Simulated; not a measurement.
{"formula": "Cs2NbCl6", "space_group": "Fm-3m", "property": "effective masses", "method": {"name": "r²SCAN+rVV10 without spin–orbit coupling or phonons, as the bare bands' conductivity masses, averaged over each edge's carriers at 300 K", "program": "The DFT code and BoltzTraP2 26.3.1"}, "notes": ["The distance to the next band is the least at one k-point, among the states within 0.1 eV of the edge.", "The masses are averaged over magnetic domains.", "A density-of-states mass is that of one band with both spins which would hold as many carriers.", "The moments are held in their order, which a real crystal may have lost at 300 K. Another order, even of nearly the same energy, can halve or double a heavy mass.", "Coordinates of k are in the reciprocal axes of the conventional cell.", "The remaining notes are on the crystal's structure and ground state.", "Without a U, the gap in r²SCAN+rVV10 of a compound with moments on an open d shell can be several times too narrow.", "r²SCAN+rVV10 can choose the wrong magnetic order, or give one to a crystal that really has none."], "caution": "Some of these results are doubtful; see the notes after them.", "values": {"electron_mass_mₑ": 5.2, "electron_density_of_states_mass_mₑ": 5.1, "effective_density_of_conduction_states_at_300_K_per_cm3": 2.9e+20, "conduction_bottom_at": "Γ", "distance_to_the_next_conduction_band_of_its_spin_eV": 0.0, "distance_to_the_conduction_bottom_of_the_other_spin_eV": 0.44, "hole_mass_mₑ": 11, "hole_density_of_states_mass_mₑ": 11, "effective_density_of_valence_states_at_300_K_per_cm3": 9.6e+20, "valence_top_at": "near k = (0.89, 0.5, 0.06)", "distance_to_the_next_valence_band_of_its_spin_eV": 2.44, "distance_to_the_valence_top_of_the_other_spin_eV": 2.49}, "structure": {"cell": {"a": 10.224}, "sites": [["Cs", "8c", 0.25, 0.25, 0.25], ["Nb", "4a", 0, 0, 0], ["Cl", "24e", 0.2373, 0, 0]], "relaxed_in": "r²SCAN+rVV10", "starting_structure": "a calculated one, made by putting other elements into a structure from the Materials Project or the Crystallography Open Database and relaxing it with the learned potential PET-OMat"}, "ground_state": {"method": "r²SCAN+rVV10", "program": "dft", "energy_above_hull_meV_per_atom": 0, "magnetic_order": "ferromagnetic"}, "notes_on_the_results": {"notes": ["Two bands of one spin meet at the conduction bottom, to within 5 meV.", "The gap of these bands, 0.42 eV, is well under HSE06's, 1.59, so their edges may be other states than the real ones, or have other shapes.", "The remaining notes are on the crystal's structure and ground state.", "A distortion to a lower symmetry strains the crystal by up to 0.7% and shifts atoms by up to 0.02 Å, which is averaged out in the structure that is given."], "on_the_method": {"known_error": "We have no test on magnets or on bands as narrow as its electrons' and holes', whose masses depend strongly on the functional, and whose real carriers often hop as small polarons."}}, "run_times": {"this_property": ["r²SCAN+rVV10 single point with band energies, 5 runs (9 atoms, 5×5×5 k-mesh, spin-polarised): from 12 s (bands at 55 k-points) to 41 s (bands at 320 k-points) on 16 vCPUs (Intel Xeon), summing to 2.0 min.", "r²SCAN+rVV10 single point with band energies (9 atoms, 5×5×5 k-mesh, bands at 1 k-point, spin-polarised): 23 s on 4 vCPUs (Intel Xeon).", "BoltzTraP2, band interpolation and Boltzmann transport (9 atoms, 5 bands, 232 irreducible k-points): 5 s on 4 vCPUs (Intel Xeon).", "Together these used 34 vCPU-minutes."]}}